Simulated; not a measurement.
{"fragment": "NH", "formula": "HN", "face": "IrSi(011)", "about": "Part of a network of reactions for the thermal atomic layer deposition of IrSi on itself. The slab was cut from the crystal at rev-vdW-DF2's lattice (a = 5.556, b = 3.295, c = 6.265 Å), and is 7.4 Å thick, with its lowest 50% of atoms held and Si outermost. In rev-vdW-DF2 it had the lowest surface energy, by only 1 to 3%, of 38 endings of 9 low-index faces that aren't polar, each in its smallest cell, at chemical potentials midway between those of the film's equilibria with its two neighbouring solids. In rev-vdW-DF2's tests of this slab with Cl, CO and an adatom, a finer k-mesh than the energies' moved an energy of adsorption by up to 0.03 eV (1.6%), and more held layers by 0.07 eV (4.1%), where the percentages are of those energies' mean size.", "method": "Plane-wave PAW DFT. rev-vdW-DF2 made the structures and vibrations, from starts that learned potentials proposed, and r²SCAN+rVV10, optB88-vdW and RPBE are single points on those structures. optB88-vdW is close kin to rev-vdW-DF2, so their agreement shows little, and RPBE has no dispersion, so it binds large fragments too weakly. A star marks what is adsorbed. Each fragment is alone in its cell on a clean face, where a film that grows is crowded and rough. Energies are electronic, with no zero-point energy unless they say so. The slab is Ir48Si48, with its lowest 48 atoms held, in a cell of 1.57 nm² by 22.5 Å, with a dipole correction. Its k-mesh is 2×2 shifted for structures and 2×2 shifted for energies, which are extrapolated from a Gaussian smearing of 0.2 eV. Each energy had a search for lower electronic states. rev-vdW-DF2's also tested for a magnet, and the other methods have spin only where it found one. Free molecules and solids were relaxed in rev-vdW-DF2 too, in cells and meshes of their own, and each method has one cutoff for them and the slab. Atoms count as bonded within 1.22 times the sum of their covalent radii plus 0.1 Å, and hollows of different stacking aren't told apart. Wavenumbers are with the slab held still, so by the reduced mass the stretch of a bond to one of its atoms is too low, by up to about half where that atom is much the lighter.", "search": "The learned potential PET-MAD relaxed 32 starts, which were made by docking it at random sites. It then tried 16 changes to the lowest. Another learned potential relaxed 48 more starts. DFT relaxed 3 of the proposed structures.", "known_errors": ["Against 9 binding energies of H, O and small molecules on Ru, Rh and Ir, derived from measurements, the mean absolute error was 0.33 eV (29% of the mean size) in rev-vdW-DF2, 0.49 (43%) in r²SCAN+rVV10, 0.33 (29%) in optB88-vdW and 0.29 (25%) in RPBE. In rev-vdW-DF2, all of them were too strong. RPBE's error is mostly that of NH₃ and two alkanes, which it binds too weakly or not at all. In rev-vdW-DF2, 7 differences between them of over 0.2 eV (0.61 on average) were 25% off, and 100% had the right sign. So rev-vdW-DF2 missed our pass mark (0.2 eV and 25%, with differences under 50% off and 85% right in sign). Trends between faces are barely tested. No measured case had a halogen, a precursor or a large ligand, or was on Mo or a compound.", "A random 75 early fragments were searched again, about three times as hard and from another seed. In rev-vdW-DF2 that found a state over 0.1 eV lower (3% of a mean formation energy) in 6 of them, by at most 0.8 eV. The larger ones among them had had about 50 to 65 starts on PET-MAD, where later ones have 112."], "formation_energy_eV": {"reaction": "NH3(g) → NH* + H2(g)", "rev-vdW-DF2": 0.5, "r²SCAN+rVV10": 0.42, "optB88-vdW": 0.52, "RPBE": 0.92, "range": "0.50 eV, 85% of their mean size (0.10 eV without RPBE)", "signs": "agree"}, "in_rev-vdW-DF2": {"bonded": "N to 1 Ir and 1 Si", "bonds_to_the_slab_Å": {"N1–Si(s)": [1.73], "N1–Ir(s)": [2.12]}, "own_bonds_Å": {"N1–H2": 1.03}, "bader_charge_e": -1.05, "bader_charges_e": {"N1": -1.41, "H2": 0.36}, "work_function_eV": {"clean": 4.95, "with_it": 5.03}, "d_band_centre_of_the_bonded_atoms_when_clean_eV": -2.13, "largest_move_of_a_slab_atom_Å": 0.17, "wavenumbers_cm-1": "217 394 621 758 927 3339", "poses_and_their_eV_above_it_on_the_structures_mesh": [["N to 1 Ir and 1 Si", 0.0], ["N to 2 Ir and 1 Si", 0.02], ["N to 1 Ir and 1 Si", 0.12]], "structure_Å": "N1 0.00 0.00 1.13; H2 -0.53 0.84 1.38; Ir(s) -0.76 -0.87 -0.64; Si(s) 1.39 0.31 0.14"}, "run_times": ["a search for a fragment's poses with the learned potential PET-MAD (98 atoms): 111 s on 16 vCPUs (Intel Xeon).", "relaxations with a learned potential, and not DFT (98 atoms): 4 s on one shared H100.", "rev-vdW-DF2 relaxation of a slab, 4 runs (96 to 98 atoms): 55 to 112 s each on 16 vCPUs (AMD EPYC).", "rev-vdW-DF2 single point on a slab, with a search for lower electronic states, 4 runs (96 to 98 atoms): 24 to 420 s each on 16 vCPUs (AMD EPYC, Intel Xeon).", "r²SCAN+rVV10 single point on a slab, with a search for lower electronic states, 2 runs (96 to 98 atoms): 126 to 193 s each on 16 vCPUs (AMD EPYC, Intel Xeon).", "optB88-vdW single point on a slab, with a search for lower electronic states, 2 runs (96 to 98 atoms): 24 to 209 s each on 16 vCPUs (AMD EPYC, Intel Xeon).", "RPBE single point on a slab, with a search for lower electronic states, 2 runs (96 to 98 atoms): 22 to 24 s each on 16 vCPUs (AMD EPYC).", "rev-vdW-DF2 force constants of an adsorbate by finite differences in the DFT code (98 atoms): 615 s on 16 vCPUs (Intel Xeon)."]}